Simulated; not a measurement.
{"material": "Ge₀.₈₇₅Sn₀.₁₂₅/AlAs₀.₇₅Sb₀.₂₅ on Ge(110)", "family": "junctions between semiconductors of different families", "design": {"substrate": "Ge", "face": "110", "first": "Ge0.875Sn0.125", "second": "AlAs0.75Sb0.25"}, "junction": "Ge₀.₈₇₅Sn₀.₁₂₅/AlAs₀.₇₅Sb₀.₂₅ on Ge(110)", "substrate": "Ge", "face": "110", "method": "VASP. Each layer is strained to the substrate's lattice and relaxed in r²SCAN+rVV10. Its band edges are HSE06's, plus the shift that spin–orbit coupling gives the valence edge in r²SCAN. A superlattice of the two, relaxed in r²SCAN, lines them up. An alloy's conduction edge is the centre of its lowest unfolded valley. Its valence edge comes from the centre of its cell's three top levels, split again by the standard three-band formula, with its parents' calculated splitting under this strain and the cell's own strength of spin–orbit coupling.", "check_against_measurements": {"summary": "Against 14 measured junctions between families, the barrier for holes missed by 0.38 eV on average and by up to 0.75. Ten have germanium or its tin alloy as one side, six of them from one laboratory, and all ten steps came out too large in size. Only two join a III–V to a II–VI, and both came out about 0.2 eV too small. The other two, with silicon and copper chloride, came out 0.6 eV too small, and silicon-rich layers were left out of these rules after that was seen. Ten were measured on (001), where the offset depends on the interface's make-up, and all were calculated on (110). Barriers for electrons missed by 0.34 on average, their changes were no better than predicting none, and the gaps weren't scored.", "properties": {"barrier for holes": {"bar": "missed, with values 0.38 eV off on average against a bar of 0.34, though its error in a change is 0.17 where predicting no change has 0.49", "least_change_taken_as_resolved": "0.65 eV"}}, "failed": {"barrier for electrons": "an error in a change of 0.34 eV, against a bar of 0.17 and 0.33 for predicting no change"}}, "limits": "The atoms are at rest and the interfaces abrupt. Each layer is taken as coherent and uniform, whether or not it could be grown so. This method's gaps are mostly too small, by up to about 0.3 eV in cubic III–V compounds, 0.5 in cubic II–VI ones and 0.9 in ZnO, so it can close a narrow gap that is really open. Real interfaces between families mix and dope each other, which is left out. Against the centre of the top levels in cells of 256 atoms, in r²SCAN without spin–orbit coupling, an alloy's valence edge was mostly within 0.04 eV, but up to 0.12 too low in alloys of very unlike anions, whose highest, partly localised level lay up to 0.18 above it. The small cell also mixes the valleys, so the conduction edge can lie 0.3 eV above the cell's lowest level, and is then uncertain by about 0.1.", "definition": "A barrier is the step in energy that a carrier meets in passing from the first layer into the second, as the mean of the superlattice's two interfaces. For electrons it is the second layer's conduction edge less the first's, and for holes the first layer's valence edge less the second's.", "barriers_eV": {"HSE06": {"electrons": -0.011, "holes": 1.0}, "HSE06 with spin–orbit coupling": {"electrons": -0.011, "holes": 1.006}}, "alignment_as_calculated": "of type II, with electrons in the second layer and holes in the first, whose edges lie 0.25 eV apart (within the method's error of touching), though its smaller barrier is near enough to zero for the method's error to change the type", "first_layer": {"material": "Ge0.875Sn0.125", "cell": "one special quasirandom structure of 32 atoms", "unstrained_a_by_Vegards_law_A": 5.761, "mean_strain_in_plane_percent": -1.93, "strain_along_growth_axis_percent": 1.19, "mean_tensile_stress_in_plane_GPa": -3.3, "mean_bond_lengths_A": {"Ge–Ge": 2.443, "Ge–Sn": 2.57, "Sn–Sn": 2.685}, "band_gap_eV": {"HSE06": 0.369, "HSE06 with spin–orbit coupling": 0.266}, "HSE06_valleys_above_conduction_edge_eV": {"L": [0.38, 0.35, 0.02, 0.0], "Γ": [0.11], "Δ": [0.5, 0.49, 0.23], "X": [0.64, 0.57, 0.28]}, "splitting_of_top_two_valence_bands_from_its_parents_under_this_strain_eV": 0.128, "small_cells_own_highest_level_above_the_valence_edge_eV": 0.014, "structure_before_relaxing": {"cell_A": [[7.99, 0.0, 0.0], [0.0, 11.3, 0.0], [0.0, 0.0, 8.243]], "symbols": ["Ge", "Ge", "Ge", "Ge", "Ge", "Ge", "Ge", "Sn", "Ge", "Ge", "Ge", "Ge", "Ge", "Sn", "Ge", "Sn", "Ge", "Ge", "Ge", "Ge", "Ge", "Ge", "Ge", "Ge", "Ge", "Ge", "Ge", "Ge", "Ge", "Ge", "Sn", "Ge"], "positions_A": [[0.0, 0.0, 1.03], [0.0, 1.412, 3.091], [1.998, 2.825, 3.091], [1.998, 4.238, 1.03], [0.0, 0.0, 5.152], [0.0, 1.412, 7.213], [1.998, 2.825, 7.213], [1.998, 4.238, 5.152], [0.0, 5.65, 1.03], [0.0, 7.062, 3.091], [1.998, 8.475, 3.091], [1.998, 9.888, 1.03], [0.0, 5.65, 5.152], [0.0, 7.062, 7.213], [1.998, 8.475, 7.213], [1.998, 9.888, 5.152], [3.995, 0.0, 1.03], [3.995, 1.412, 3.091], [5.993, 2.825, 3.091], [5.993, 4.238, 1.03], [3.995, 0.0, 5.152], [3.995, 1.412, 7.213], [5.993, 2.825, 7.213], [5.993, 4.238, 5.152], [3.995, 5.65, 1.03], [3.995, 7.062, 3.091], [5.993, 8.475, 3.091], [5.993, 9.888, 1.03], [3.995, 5.65, 5.152], [3.995, 7.062, 7.213], [5.993, 8.475, 7.213], [5.993, 9.888, 5.152]]}, "structure_after_relaxing": {"cell_A": [[7.99, 0.0, 0.0], [0.0, 11.3, 0.0], [0.0, 0.0, 8.244]], "symbols": ["Ge", "Ge", "Ge", "Ge", "Ge", "Ge", "Ge", "Sn", "Ge", "Ge", "Ge", "Ge", "Ge", "Sn", "Ge", "Sn", "Ge", "Ge", "Ge", "Ge", "Ge", "Ge", "Ge", "Ge", "Ge", "Ge", "Ge", "Ge", "Ge", "Ge", "Sn", "Ge"], "positions_A": [[0.002, 0.013, 1.051], [-0.015, 1.428, 3.063], [2.012, 2.745, 3.003], [2.014, 4.179, 1.064], [-0.061, 0.112, 5.135], [-0.033, 1.401, 7.245], [1.994, 2.762, 7.307], [2.008, 4.175, 5.128], [-0.006, 5.535, 1.132], [-0.033, 7.049, 3.049], [1.997, 8.408, 3.004], [2.018, 9.892, 1.053], [-0.081, 5.642, 5.033], [0.049, 6.96, 7.238], [2.089, 8.476, 7.315], [2.011, 9.878, 5.145], [4.002, 0.032, 1.064], [4.007, 1.42, 3.063], [5.971, 2.836, 3.078], [5.975, 4.194, 1.05], [4.055, 0.133, 5.123], [4.024, 1.404, 7.245], [5.991, 2.86, 7.23], [5.967, 4.214, 5.135], [4.002, 5.615, 1.049], [4.023, 7.052, 3.063], [5.989, 8.513, 3.069], [5.985, 9.971, 1.133], [4.057, 5.72, 5.143], [3.965, 6.982, 7.25], [5.923, 8.611, 7.213], [5.98, 9.991, 5.034]]}}, "second_layer": {"material": "AlAs0.75Sb0.25", "cell": "one special quasirandom structure of 32 atoms", "unstrained_a_by_Vegards_law_A": 5.79, "mean_strain_in_plane_percent": -2.42, "strain_along_growth_axis_percent": 1.66, "mean_tensile_stress_in_plane_GPa": -3.7, "mean_bond_lengths_A": {"Al–As": 2.446, "Al–Sb": 2.596}, "band_gap_eV": {"HSE06": 1.357, "HSE06 with spin–orbit coupling": 1.26}, "HSE06_valleys_above_conduction_edge_eV": {"X": [0.27, 0.23, 0.0], "Δ": [0.39, 0.38, 0.16], "L": [1.21, 1.19, 0.77, 0.79], "Γ": [1.04]}, "splitting_of_top_two_valence_bands_from_its_parents_under_this_strain_eV": 0.168, "small_cells_own_highest_level_above_the_valence_edge_eV": 0.124, "structure_before_relaxing": {"cell_A": [[7.99, 0.0, 0.0], [0.0, 11.3, 0.0], [0.0, 0.0, 8.309]], "symbols": ["Al", "As", "Al", "As", "Al", "As", "Al", "As", "Al", "As", "Al", "As", "Al", "Sb", "Al", "As", "Al", "As", "Al", "As", "Al", "Sb", "Al", "Sb", "Al", "As", "Al", "As", "Al", "Sb", "Al", "As"], "positions_A": [[0.0, 0.0, 1.039], [0.0, 1.412, 3.116], [1.998, 2.825, 3.116], [1.998, 4.238, 1.039], [0.0, 0.0, 5.193], [0.0, 1.412, 7.271], [1.998, 2.825, 7.271], [1.998, 4.238, 5.193], [0.0, 5.65, 1.039], [0.0, 7.062, 3.116], [1.998, 8.475, 3.116], [1.998, 9.888, 1.039], [0.0, 5.65, 5.193], [0.0, 7.062, 7.271], [1.998, 8.475, 7.271], [1.998, 9.888, 5.193], [3.995, 0.0, 1.039], [3.995, 1.412, 3.116], [5.993, 2.825, 3.116], [5.993, 4.238, 1.039], [3.995, 0.0, 5.193], [3.995, 1.412, 7.271], [5.993, 2.825, 7.271], [5.993, 4.238, 5.193], [3.995, 5.65, 1.039], [3.995, 7.062, 3.116], [5.993, 8.475, 3.116], [5.993, 9.888, 1.039], [3.995, 5.65, 5.193], [3.995, 7.062, 7.271], [5.993, 8.475, 7.271], [5.993, 9.888, 5.193]]}, "structure_after_relaxing": {"cell_A": [[7.99, 0.0, 0.0], [0.0, 11.3, 0.0], [0.0, 0.0, 8.324]], "symbols": ["Al", "As", "Al", "As", "Al", "As", "Al", "As", "Al", "As", "Al", "As", "Al", "Sb", "Al", "As", "Al", "As", "Al", "As", "Al", "Sb", "Al", "Sb", "Al", "As", "Al", "As", "Al", "Sb", "Al", "As"], "positions_A": [[0.016, 0.019, 1.063], [0.019, 1.362, 3.106], [1.987, 2.79, 3.114], [1.982, 4.187, 1.09], [-0.0, 0.041, 5.18], [0.027, 1.359, 7.301], [1.905, 2.916, 7.287], [1.979, 4.177, 5.15], [0.007, 5.608, 1.162], [0.015, 7.083, 3.098], [1.983, 8.495, 3.104], [1.977, 9.895, 1.095], [0.099, 5.696, 5.08], [0.014, 7.061, 7.302], [1.998, 8.697, 7.292], [1.978, 9.902, 5.143], [3.982, -0.063, 1.154], [3.973, 1.375, 3.103], [5.997, 2.708, 3.032], [6.008, 4.2, 1.107], [3.997, -0.038, 5.084], [3.982, 1.363, 7.296], [6.099, 2.841, 7.399], [6.003, 4.188, 5.166], [3.987, 5.587, 1.145], [3.979, 7.081, 3.098], [6.007, 8.472, 3.12], [6.014, 9.896, 1.095], [3.888, 5.673, 5.093], [3.98, 7.06, 7.301], [5.991, 8.672, 7.28], [6.013, 9.899, 5.144]]}}, "superlattice_before_relaxing": {"cell_A": [[7.99, 0.0, 0.0], [0.0, 11.3, 0.0], [0.0, 0.0, 33.136]], "symbols": ["Ge", "Ge", "Ge", "Ge", "Ge", "Ge", "Ge", "Sn", "Ge", "Ge", "Ge", "Ge", "Ge", "Sn", "Ge", "Sn", "Ge", "Ge", "Ge", "Ge", "Ge", "Ge", "Ge", "Ge", "Ge", "Ge", "Ge", "Ge", "Ge", "Ge", "Sn", "Ge", "Ge", "Ge", "Ge", "Ge", "Ge", "Ge", "Ge", "Sn", "Ge", "Ge", "Ge", "Ge", "Ge", "Sn", "Ge", "Sn", "Ge", "Ge", "Ge", "Ge", "Ge", "Ge", "Ge", "Ge", "Ge", "Ge", "Ge", "Ge", "Ge", "Ge", "Sn", "Ge", "Al", "As", "Al", "As", "Al", "As", "Al", "As", "Al", "As", "Al", "As", "Al", "Sb", "Al", "As", "Al", "As", "Al", "As", "Al", "Sb", "Al", "Sb", "Al", "As", "Al", "As", "Al", "Sb", "Al", "As", "Al", "As", "Al", "As", "Al", "As", "Al", "As", "Al", "As", "Al", "As", "Al", "Sb", "Al", "As", "Al", "As", "Al", "As", "Al", "Sb", "Al", "Sb", "Al", "As", "Al", "As", "Al", "Sb", "Al", "As"], "positions_A": [[0.002, 0.013, 1.051], [7.975, 1.428, 3.063], [2.012, 2.745, 3.003], [2.014, 4.179, 1.064], [7.929, 0.112, 5.135], [7.957, 1.401, 7.245], [1.994, 2.762, 7.307], [2.008, 4.175, 5.128], [7.984, 5.535, 1.132], [7.958, 7.049, 3.049], [1.997, 8.408, 3.004], [2.018, 9.892, 1.053], [7.91, 5.642, 5.033], [0.049, 6.96, 7.238], [2.089, 8.476, 7.315], [2.011, 9.878, 5.145], [4.002, 0.032, 1.064], [4.007, 1.42, 3.063], [5.971, 2.836, 3.078], [5.975, 4.194, 1.05], [4.055, 0.133, 5.123], [4.024, 1.404, 7.245], [5.991, 2.86, 7.23], [5.967, 4.214, 5.135], [4.002, 5.615, 1.049], [4.023, 7.052, 3.063], [5.989, 8.513, 3.069], [5.985, 9.971, 1.133], [4.057, 5.72, 5.143], [3.965, 6.982, 7.25], [5.923, 8.611, 7.213], [5.98, 9.991, 5.034], [0.002, 0.013, 9.295], [7.975, 1.428, 11.307], [2.012, 2.745, 11.247], [2.014, 4.179, 9.308], [7.929, 0.112, 13.379], [7.957, 1.401, 15.489], [1.994, 2.762, 15.551], [2.008, 4.175, 13.372], [7.984, 5.535, 9.376], [7.958, 7.049, 11.293], [1.997, 8.408, 11.248], [2.018, 9.892, 9.297], [7.91, 5.642, 13.277], [0.049, 6.96, 15.482], [2.089, 8.476, 15.559], [2.011, 9.878, 13.389], [4.002, 0.032, 9.308], [4.007, 1.42, 11.307], [5.971, 2.836, 11.322], [5.975, 4.194, 9.294], [4.055, 0.133, 13.368], [4.024, 1.404, 15.489], [5.991, 2.86, 15.474], [5.967, 4.214, 13.379], [4.002, 5.615, 9.293], [4.023, 7.052, 11.307], [5.989, 8.513, 11.313], [5.985, 9.971, 9.377], [4.057, 5.72, 13.387], [3.965, 6.982, 15.494], [5.923, 8.611, 15.457], [5.98, 9.991, 13.278], [0.016, 0.019, 17.551], [0.019, 1.362, 19.594], [1.987, 2.79, 19.602], [1.982, 4.187, 17.578], [7.99, 0.041, 21.668], [0.027, 1.359, 23.789], [1.905, 2.916, 23.775], [1.979, 4.177, 21.638], [0.007, 5.608, 17.65], [0.015, 7.083, 19.586], [1.983, 8.495, 19.592], [1.977, 9.895, 17.584], [0.099, 5.696, 21.568], [0.014, 7.061, 23.79], [1.998, 8.697, 23.781], [1.978, 9.902, 21.631], [3.982, 11.237, 17.642], [3.973, 1.375, 19.591], [5.997, 2.708, 19.52], [6.008, 4.2, 17.595], [3.997, 11.262, 21.572], [3.982, 1.363, 23.784], [6.099, 2.841, 23.887], [6.003, 4.188, 21.654], [3.987, 5.587, 17.633], [3.979, 7.081, 19.586], [6.007, 8.472, 19.608], [6.014, 9.896, 17.583], [3.888, 5.673, 21.581], [3.98, 7.06, 23.789], [5.991, 8.672, 23.768], [6.013, 9.899, 21.632], [0.016, 0.019, 25.875], [0.019, 1.362, 27.918], [1.987, 2.79, 27.926], [1.982, 4.187, 25.902], [7.99, 0.041, 29.992], [0.027, 1.359, 32.113], [1.905, 2.916, 32.1], [1.979, 4.177, 29.963], [0.007, 5.608, 25.974], [0.015, 7.083, 27.91], [1.983, 8.495, 27.916], [1.977, 9.895, 25.908], [0.099, 5.696, 29.892], [0.014, 7.061, 32.114], [1.998, 8.697, 32.105], [1.978, 9.902, 29.956], [3.982, 11.237, 25.966], [3.973, 1.375, 27.915], [5.997, 2.708, 27.845], [6.008, 4.2, 25.919], [3.997, 11.262, 29.896], [3.982, 1.363, 32.108], [6.099, 2.841, 32.211], [6.003, 4.188, 29.978], [3.987, 5.587, 25.958], [3.979, 7.081, 27.91], [6.007, 8.472, 27.932], [6.014, 9.896, 25.907], [3.888, 5.673, 29.906], [3.98, 7.06, 32.113], [5.991, 8.672, 32.092], [6.013, 9.899, 29.956]]}, "superlattice_after_relaxing": {"cell_A": [[7.99, 0.0, 0.0], [0.0, 11.3, 0.0], [0.0, 0.0, 33.136]], "symbols": ["Ge", "Ge", "Ge", "Ge", "Ge", "Ge", "Ge", "Sn", "Ge", "Ge", "Ge", "Ge", "Ge", "Sn", "Ge", "Sn", "Ge", "Ge", "Ge", "Ge", "Ge", "Ge", "Ge", "Ge", "Ge", "Ge", "Ge", "Ge", "Ge", "Ge", "Sn", "Ge", "Ge", "Ge", "Ge", "Ge", "Ge", "Ge", "Ge", "Sn", "Ge", "Ge", "Ge", "Ge", "Ge", "Sn", "Ge", "Sn", "Ge", "Ge", "Ge", "Ge", "Ge", "Ge", "Ge", "Ge", "Ge", "Ge", "Ge", "Ge", "Ge", "Ge", "Sn", "Ge", "Al", "As", "Al", "As", "Al", "As", "Al", "As", "Al", "As", "Al", "As", "Al", "Sb", "Al", "As", "Al", "As", "Al", "As", "Al", "Sb", "Al", "Sb", "Al", "As", "Al", "As", "Al", "Sb", "Al", "As", "Al", "As", "Al", "As", "Al", "As", "Al", "As", "Al", "As", "Al", "As", "Al", "Sb", "Al", "As", "Al", "As", "Al", "As", "Al", "Sb", "Al", "Sb", "Al", "As", "Al", "As", "Al", "Sb", "Al", "As"], "positions_A": [[-0.016, 0.054, 1.118], [7.958, 1.538, 3.079], [2.003, 2.845, 2.937], [1.967, 4.278, 0.976], [7.933, 0.2, 5.137], [7.959, 1.494, 7.249], [1.994, 2.863, 7.315], [2.017, 4.244, 5.104], [7.971, 5.673, 1.174], [7.947, 7.164, 3.089], [1.989, 8.492, 3.008], [1.978, 9.95, 1.046], [7.916, 5.714, 5.039], [0.054, 7.051, 7.233], [2.089, 8.575, 7.33], [2.018, 9.968, 5.149], [4.005, -0.031, 1.215], [4.02, 1.529, 3.078], [5.979, 2.964, 3.13], [6.016, 4.245, 1.069], [4.044, 0.249, 5.143], [4.022, 1.503, 7.266], [5.992, 2.953, 7.26], [5.96, 4.312, 5.184], [4.006, 5.618, 1.17], [4.029, 7.152, 3.096], [5.993, 8.625, 3.036], [6.005, 9.928, 0.971], [4.051, 5.817, 5.169], [3.964, 7.081, 7.268], [5.926, 8.709, 7.202], [5.967, 10.101, 5.014], [0.0, 0.108, 9.299], [7.98, 1.519, 11.313], [2.013, 2.849, 11.28], [2.012, 4.28, 9.326], [7.934, 0.21, 13.386], [7.943, 1.414, 15.529], [1.998, 2.763, 15.548], [2.009, 4.285, 13.42], [7.981, 5.638, 9.381], [7.96, 7.149, 11.296], [1.999, 8.506, 11.269], [2.014, 9.988, 9.314], [7.908, 5.755, 13.283], [0.038, 6.942, 15.557], [2.082, 8.462, 15.532], [2.011, 9.968, 13.421], [4.001, 0.122, 9.314], [4.004, 1.511, 11.307], [5.973, 2.923, 11.34], [5.978, 4.287, 9.318], [4.05, 0.231, 13.365], [4.046, 1.419, 15.511], [5.995, 2.892, 15.413], [5.97, 4.323, 13.377], [4.005, 5.711, 9.304], [4.024, 7.147, 11.312], [5.989, 8.611, 11.342], [5.986, 10.058, 9.387], [4.064, 5.831, 13.392], [3.979, 6.991, 15.543], [5.934, 8.637, 15.479], [5.979, 10.09, 13.323], [0.011, -0.053, 17.54], [0.039, 1.268, 19.606], [2.005, 2.694, 19.654], [2.028, 4.088, 17.646], [7.993, -0.047, 21.676], [0.026, 1.277, 23.786], [1.907, 2.828, 23.769], [1.976, 4.106, 21.655], [0.006, 5.451, 17.665], [0.027, 6.993, 19.569], [1.997, 8.422, 19.582], [2.02, 9.836, 17.562], [0.1, 5.621, 21.562], [0.011, 6.971, 23.791], [2.0, 8.598, 23.768], [1.975, 9.809, 21.629], [3.994, 11.275, 17.527], [3.96, 1.266, 19.588], [5.989, 2.58, 19.483], [5.966, 4.105, 17.567], [3.999, 11.154, 21.563], [3.984, 1.275, 23.767], [6.099, 2.758, 23.853], [6.01, 4.098, 21.602], [3.991, 5.562, 17.548], [3.974, 6.989, 19.564], [6.0, 8.365, 19.662], [5.985, 9.91, 17.754], [3.893, 5.582, 21.559], [3.984, 6.965, 23.773], [5.991, 8.579, 23.778], [6.021, 9.806, 21.66], [0.014, -0.068, 25.865], [0.016, 1.279, 27.905], [1.988, 2.698, 27.883], [1.984, 4.102, 25.88], [7.991, -0.051, 29.974], [0.032, 1.305, 32.088], [1.89, 2.899, 32.057], [1.98, 4.088, 29.896], [0.006, 5.515, 25.967], [0.011, 6.992, 27.903], [1.984, 8.4, 27.88], [1.978, 9.81, 25.883], [0.098, 5.592, 29.88], [0.023, 7.032, 32.071], [1.995, 8.695, 32.081], [1.977, 9.816, 29.898], [3.982, 11.155, 25.956], [3.974, 1.29, 27.911], [5.996, 2.625, 27.823], [6.007, 4.109, 25.892], [3.991, 11.176, 29.897], [3.968, 1.324, 32.11], [6.105, 2.779, 32.234], [5.998, 4.089, 29.97], [3.989, 5.497, 25.945], [3.981, 6.989, 27.902], [6.004, 8.384, 27.896], [6.012, 9.815, 25.893], [3.886, 5.577, 29.901], [3.966, 7.028, 32.09], [5.989, 8.629, 32.028], [6.009, 9.823, 29.892]]}, "run_times": ["r²SCAN+rVV10 relaxation of a strained layer in VASP, 2 runs (32 atoms): 842 to 2,469 s each on 16 vCPUs (AMD EPYC).", "r²SCAN and HSE06 levels of a strained layer in VASP, 2 runs (32 atoms): 643 to 4,764 s each on 16 vCPUs (AMD EPYC).", "r²SCAN levels of a strained layer, without and with spin–orbit coupling, in VASP, 2 runs (32 atoms): 446 to 1,335 s each on 16 vCPUs (AMD EPYC).", "r²SCAN relaxation of the superlattice in VASP (128 atoms): 1,885 s on 60 vCPUs (AMD EPYC)."]}